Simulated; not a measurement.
{"formula": "CaAu2Ga5", "space_group": "C2/m", "property": "electric field gradients and quadrupole couplings", "method": {"name": "r²SCAN", "program": "dft", "known_error": "These runs use's own PAW data, which differ from the ground state's."}, "notes": ["The gradients are for atoms at rest. Vzz is the tensor's principal value of largest size. A coupling is the size of eQVzz/h, for the isotope's tabulated quadrupole moment Q (Stone, IAEA, INDC(NDS)-0833, 2021). A site's number counts its element's sites in the structure's order.", "Spin–orbit coupling is left out, which can move the gradients at and beside Au. In our tests it moved some heavy elements' by next to nothing, and Bi's in Bi₂Se₃ by over half."], "caution": "Some of these results are doubtful; see the notes after them.", "values": {"sites": {"Ca": {"Vzz_1e21_V_per_m2": 2.72, "asymmetry": 0.24, "isotope": "43Ca", "quadrupole_coupling_size_MHz": 2.68, "highest_NQR_line_MHz": 0.571}, "Au": {"Vzz_1e21_V_per_m2": 11.7, "asymmetry": 0.37, "Vzz_axis": "at 83° to its shortest bond (to Ga)", "isotope": "197Au", "quadrupole_coupling_size_MHz": 154, "highest_NQR_line_MHz": 78.9}, "Ga1": {"Vzz_1e21_V_per_m2": -4.17, "asymmetry": 0.28, "isotope": "69Ga", "quadrupole_coupling_size_MHz": 17.3, "highest_NQR_line_MHz": 8.74}, "Ga2": {"Vzz_1e21_V_per_m2": -4.66, "asymmetry": 0.92, "isotope": "69Ga", "quadrupole_coupling_size_MHz": 19.3, "highest_NQR_line_MHz": 10.9}}}, "structure": {"cell": {"a": 10.707, "b": 7.482, "c": 4.084, "beta": 110.25}, "sites": [["Ca", "2a", 0, 0, 0], ["Au", "4i", 0.2401, 0, 0.7127], ["Ga", "2b", 0, 0.5, 0], ["Ga", "8j", 0.1364, 0.3111, 0.6514]], "relaxed_in": "r²SCAN", "starting_structure": "a guess, made by putting other elements into a known structure and scaling its cell"}, "ground_state": {"method": "r²SCAN", "program": "dft", "energy_above_hull_meV_per_atom": 79, "magnetic_order": "none"}, "notes_on_the_results": {"notes": ["By Löwdin's projections in the DFT code, Au's d orbitals hold 9.55 electrons, and dxy + dx²−y² − (dxz + dyz)/2 − dz² is −0.03, with z along the axis of Vzz. These counts move charge from anions to cations, so they compare only between sites with like neighbours, and to about 0.03 electron. A positive imbalance makes Vzz more positive, but uneven p orbitals, which aren't counted, often outweigh it.", "The gradient at Au is less sure than the known error says. Those of linear gold(I) were 11 to 38% too small, and those of square-planar gold(III) up to 1.9 mm/s off, most of all where the measured one is near zero.", "At Ca, Ga1 and Ga2, a coarser mesh of k-points may change the gradient by up to a quarter, or by 0.04 × 10²¹ V/m² where it is small.", "Where the asymmetry is near 1, Vzz's sign and axis say little."]}, "run_times": {"this_property": ["r²SCAN single point with electric field gradients (8 atoms, 2,560 k-points): 28 s on 16 vCPUs (Intel Xeon).", "r²SCAN single point with electric field gradients on a coarser k-mesh as a check (8 atoms, 1,344 k-points): 2.5 min on 4 vCPUs (Intel Xeon).", "r²SCAN single point (8 atoms, 576 k-points): 13 s on 16 vCPUs (AMD EPYC).", "Together these used 21 vCPU-minutes."]}}